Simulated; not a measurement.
{"formula": "KB6", "space_group": "Pm-3m", "property": "relaxed structure and ground state", "method": {"name": "LDA", "program": "dft", "in_general": "The crystal is relaxed with density functional theory in a plane-wave PAW code, using LDA, the local density approximation, with spin. DFT starts from a learned potential's guess (PET-MAD or PET-OMat) where that lies near the starting structure, and from the starting structure too where the guess goes far. A few collinear magnetic orders are tried wherever a moment survives, and the relaxation keeps the starting symmetry unless such an order lowers it. All this is at 0 K, for perfectly ordered crystals, without zero-point energy, spin–orbit coupling, a Hubbard U or long-range dispersion forces.", "caveats": ["Its PAW files were made for PBE, and in tests two programs' LDA formation energies typically differed by 0.01 eV per atom, and by 0.02 in oxides."]}, "values": {"volume_Å3_per_atom": 10.29, "density_g_per_cm3": 2.4, "formation_energy_eV_per_atom": -0.024, "band_gap_eV": 0.0, "magnetic_order": "none"}, "structure": {"cell": {"a": 4.161}, "sites": [["K", "1a", 0, 0, 0], ["B", "6f", 0.1991, 0.5, 0.5]], "relaxed_in": "LDA", "starting_structure": "a calculated one from the Materials Project", "before_relaxation": {"space_group": "Pm-3m", "cell": {"a": 4.212}, "sites": [["K", "1a", 0, 0, 0], ["B", "6f", 0.1989, 0.5, 0.5]]}}, "notes_on_the_results": {"notes": ["Relaxed KB₆: space group Pm-3m, 7 atoms in the primitive cell, 10.29 Å³ per atom, 2.40 g/cm³", "Neighbours: K has 24 B at 3.06 Å. B has 5 B (1 at 1.66 and 4 at 1.77 Å) and 4 K at 3.06 Å.", "Formation energy: −0.024 eV per atom, from bcc K (space group Im-3m) and α-rhombohedral B (space group R-3m).", "Magnetism: no moments survive from a start with parallel spins.", "Band gap (LDA): none, so it is a metal. The density of states at the Fermi level, averaged over about 0.1 eV, is 0.21 per eV per atom."]}, "run_times": {"this_calculation": ["LDA single point, 4 runs (7 atoms): from 3 s (128 k-points, spin-polarised) to 5 s (1,372 k-points) on 4 vCPUs (AMD EPYC), summing to 16 s.", "LDA relaxation (7 atoms, 9×9×9 k-mesh, 6 steps): 8 s on 4 vCPUs (AMD EPYC).", "LDA single point with band energies (7 atoms, 686 k-points, bands at 118 k-points): 6 s on 4 vCPUs (AMD EPYC).", "Together these used 2.0 vCPU-minutes."]}}